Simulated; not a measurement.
{"formula": "V2MnFe", "space_group": "P4/mmm", "property": "optical response and colour of a metal", "method": {"name": "r²SCAN", "program": "dft", "known_error": "In our tests on 21 metals, its reflectance near 633 nm missed the measured one by 4 percentage points in the median, but by 19 to 28 in copper, TiN and AuAl₂, and in an earlier test by 38 in VN."}, "notes": ["The spectrum is that of independent particles, without local fields or spin–orbit coupling. The free electrons' damping isn't calculated, but taken as 0.1 eV. The transitions between bands are smeared by 0.1 eV, and their lifetimes, which would smooth peaks and dips, are left out.", "A reflectance is a flat surface's at normal incidence, and the colour is that of its mirror reflection in daylight. They and ε are means over polarisations. The film is free-standing and has that mean ε, and the sunlight is AM1.5G. The sphere is far smaller than the wavelength, and a value for a range is a mean over photon energy. The dip is the lowest clear local minimum from 390 to 750 nm, and its place is only rough.", "These are the figures of the magnetic order that is given, and can change much with that order. The plasma energy and colour can be far off if the moments are false.", "The lowest plasmon is taken as the first energy at which ε₁ rises through zero with an ε₂ under 2, or under 5 if that zero is sharp. The strongest peak of energy loss can lie far higher. Over 8 eV ε₁ often grazes zero, so the plasmon can be many eV wide, and another zero could have counted. Its energy hasn't been tested against measurement.", "The remaining notes are on the crystal's structure and ground state.", "r²SCAN puts the magnetic metals Cr, Fe and Co too low in energy beside many of their compounds, so one that has been made can seem unstable, most of all where that element is among its competing phases.", "r²SCAN can give a metal moments that are too large, or that the real one lacks, and can choose the wrong order.", "r²SCAN's large moments on V made several metals' volumes over 5% too large in our tests."], "structure": {"cell": {"a": 4.217, "c": 2.976}, "sites": [["V", "2e", 0, 0.5, 0.5], ["Mn", "1a", 0, 0, 0], ["Fe", "1c", 0.5, 0.5, 0]], "relaxed_in": "r²SCAN", "starting_structure": "a calculated one from the Alexandria database"}, "values": {"unscreened_plasma_energy_of_free_electrons_eV": 4.93, "polarisation_of_plasmon_and_onset": "none, as they are those of the mean ε", "lowest_plasmon_eV": 15.62, "interband_onset_eV": null, "reflectance_percent": {"450 nm": 49, "550 nm": 50, "633 nm": 47, "650 nm": 48}, "permittivity_at_633_nm": {"ε1": 6.3, "ε2": 18}, "dip_in_reflectance": {"wavelength_nm": 630, "reflectance_percent": 47}, "interband_ε2": {"0.5 eV": 40, "0.75 eV": 46, "1 eV": 28, "1.25 eV": 21, "1.5 eV": 19, "2 eV": 18, "3 eV": 20, "5 eV": 9.8}, "colour_CIELAB": {"L*": 76, "a*": -1, "b*": 0, "C*": 1}, "sunlight_absorbed_by_an_opaque_piece_percent": 44, "daylight_through_a_10_nm_film_percent": 23, "width_of_hyperbolic_range_eV": 0.0, "absorption_of_a_small_sphere_in_water_um2_per_um3": {"400 to 700 nm": 11, "700 to 1350 nm": 6.3}, "mean_interband_ε2_from_800_to_2500_nm": 31}, "ground_state": {"method": "r²SCAN", "program": "dft", "energy_above_hull_meV_per_atom": 14, "magnetic_order": "ferrimagnetic"}, "notes_on_the_results": {"notes": ["The mean ε₁ first rises through zero at 1.43 eV, but with an ε₂ of 20 that is too damped to count as a plasmon. The lowest zero that is sharp, or has little loss, is the plasmon at 15.62 eV.", "Up to 8 eV, the mean ε₂ of the transitions between bands has local peaks of 22 at 3.4 eV and 5.3 at 7.3 eV. It is already over 1 at 0.3 eV, the lowest energy that is looked at, so no onset is given. A clear window, in which it stays under 1 just above the plasmon, is looked for only where the plasmon lies under 5 eV.", "The absorption of a small sphere of it in water has no strong, clear peak between 0.5 and 5 eV, but rises to 47 μm² per μm³ by 5 eV. The sphere's plasmon needs ε₁ near −3.5 and a small ε₂.", "From 1.28 eV to 1.48 eV, ε₁ is negative for one polarisation and positive for another, and that is the widest of several such stretches. But to count as hyperbolic it has to be larger in size than ε₂ in both, and no such range is 0.05 eV wide. Within that stretch it comes nearest at 1.40 eV, where ε is −2.4 + 19i across c and 2.6 + 22i along c."]}, "run_times": {"this_property": ["r²SCAN single point with independent-particle optics (4 atoms, 3,872 k-points, 1,936-point k-mesh for the optics, 69 bands, k·p interpolation between the k-points, spin-polarised): 82 s on 4 vCPUs (AMD EPYC)."]}}